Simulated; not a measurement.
{"formula": "Mg2PtGa", "space_group": "P6_3/mmc", "property": "optical response and colour of a metal", "method": {"name": "r²SCAN", "program": "dft", "known_error": "In our tests on 21 metals, its reflectance near 633 nm missed the measured one by 4 percentage points in the median, but by 19 to 28 in copper, TiN and AuAl₂, and in an earlier test by 38 in VN."}, "notes": ["The spectrum is that of independent particles, without local fields or spin–orbit coupling. The free electrons' damping isn't calculated, but taken as 0.1 eV. The transitions between bands are smeared by 0.1 eV, and their lifetimes, which would smooth peaks and dips, are left out.", "A reflectance is a flat surface's at normal incidence, and the colour is that of its mirror reflection in daylight. They and ε are means over polarisations. The film is free-standing and has that mean ε, and the sunlight is AM1.5G. The sphere is far smaller than the wavelength, and a value for a range is a mean over photon energy. The dip is the lowest clear local minimum from 390 to 750 nm, and its place is only rough.", "The lowest plasmon is taken as the first energy at which ε₁ rises through zero with an ε₂ under 2, or under 5 if that zero is sharp. The strongest peak of energy loss can lie far higher. Over 8 eV ε₁ often grazes zero, so the plasmon can be many eV wide, and another zero could have counted. Its energy hasn't been tested against measurement."], "structure": {"cell": {"a": 4.357, "c": 8.615}, "sites": [["Mg", "4f", "1/3", "2/3", 0.583], ["Pt", "2c", "1/3", "2/3", 0.25], ["Ga", "2b", 0, 0, 0.25]], "relaxed_in": "r²SCAN", "starting_structure": "a calculated one from the Open Quantum Materials Database"}, "values": {"unscreened_plasma_energy_of_free_electrons_eV": 5.59, "least_unscreened_plasma_energy_over_polarisations_eV": 2.94, "polarisation_of_plasmon_and_onset": "across c", "lowest_plasmon_eV": 14.71, "interband_onset_eV": null, "reflectance_percent": {"450 nm": 52, "550 nm": 54, "633 nm": 52, "650 nm": 52}, "permittivity_at_633_nm": {"ε1": 3.7, "ε2": 14}, "dip_in_reflectance": {"wavelength_nm": 640, "reflectance_percent": 52}, "interband_ε2": {"0.5 eV": 6.3, "0.75 eV": 12, "1 eV": 22, "1.25 eV": 17, "1.5 eV": 11, "2 eV": 14, "3 eV": 10, "5 eV": 6.5}, "colour_CIELAB": {"L*": 78, "a*": -3, "b*": 2, "C*": 4}, "sunlight_absorbed_by_an_opaque_piece_percent": 42, "daylight_through_a_10_nm_film_percent": 28, "width_of_hyperbolic_range_eV": 0.1, "absorption_of_a_small_sphere_in_water_um2_per_um3": {"400 to 700 nm": 19, "700 to 1350 nm": 4.6}, "mean_interband_ε2_from_800_to_2500_nm": 14}, "ground_state": {"method": "r²SCAN", "program": "dft", "energy_above_hull_meV_per_atom": 0, "magnetic_order": "none"}, "notes_on_the_results": {"notes": ["The free electrons' plasma energy is 5.59 eV (6.5 across c and 2.9 along c). The plasmon is given for light polarised across c, where the crystal conducts best. That polarisation's ε₁ first rises through zero at 3.31 eV, but with an ε₂ of 7.5 that is too damped to count as a plasmon. The lowest zero that is sharp, or has little loss, is the plasmon at 14.71 eV.", "Up to 8 eV, the mean ε₂ of the transitions between bands has local peaks of 22 at 1.0 eV, 17 at 2.2 eV and 13 at 3.9 eV. For light polarised across c, the ε₂ of the transitions between bands is already over 1 at 0.3 eV, the lowest energy that is looked at, so no onset is given. A clear window, in which it stays under 1 just above the plasmon, is looked for only where the plasmon lies under 5 eV.", "At 633 nm, by axis, ε is −4.4 + 14i across c and 20 + 13i along c. Depending on the polarisation, it reflects 55% across c and 45% along c, a contrast of 10 points.", "Between 0.5 and 5 eV, a small sphere of it in water absorbs with its most prominent peak at 3.17 eV, where its cross-section for each volume is 35 μm² per μm³ and ε is −1.3 + 7.2i for the polarisation that absorbs most. By 5 eV that cross-section has risen further, to 80. The sphere's plasmon needs ε₁ near −3.5 and a small ε₂.", "From 1.33 eV to 1.43 eV the crystal is hyperbolic: ε₁ is negative for one polarisation and positive for another, and in both larger in size than ε₂. The loss matters least at 1.36 eV, where ε is −21 + 20i across c and 10 + 4.2i along c. Its lower end is set by the negative ε₁, and just beyond it ε is −22 + 22i across c. Its upper end is set by the negative ε₁, and just beyond it ε is −18 + 18i across c."]}, "run_times": {"this_property": ["r²SCAN single point with independent-particle optics (8 atoms, 500 k-points, 53 empty bands): 15 min on 4 vCPUs (AMD EPYC)."]}}